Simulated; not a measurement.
{"formula": "WOF3", "space_group": "P2_12_12_1", "property": "band gap", "method": {"name": "HSE06, without phonons or spin–orbit coupling", "program": "dft", "known_error": "In our one test on a magnet of a 4d or 5d metal HSE06's gap was about 2 eV wider than the measured one, and in 44 magnetic insulators of 3d metals it missed by 0.7 eV on average."}, "notes": ["Those differ slightly, which adds to the error of any difference between the runs, and can by itself fail a check.", "Spin–orbit coupling, which is left out, may change this gap.", "An atomic sphere holds only a third to three quarters of a 4d or 5d ion's spin.", "Coordinates of k are in the reciprocal axes of the conventional cell.", "The remaining notes are on the crystal's structure and ground state.", "The gap in r²SCAN+U may be too narrow, but a U on Mo or W can also open a gap in a crystal that is really a metal.", "The magnetic orders were compared without spin–orbit coupling, which is strong on W, and can change which is lowest.", "r²SCAN+U can choose the wrong magnetic order, or give one to a crystal that really has none.", "A U can give moments to a compound with one d electron that really has none, as it does the metal SrVO₃, and VO₂, whose ions really pair."], "structure": {"cell": {"a": 5.103, "b": 5.556, "c": 9.226}, "sites": [["W", "4a", 0.1521, 0.1273, 0.1424], ["O", "4a", 0.0152, 0.3785, 0.2418], ["F", "4a", 0.0287, 0.898, 0.7407], ["F", "4a", 0.1714, 0.6447, 0.4978], ["F", "4a", 0.2606, 0.8948, 0.0098]], "relaxed_in": "r²SCAN+U (U = 3 eV on W)", "starting_structure": "a calculated one from the Alexandria database"}, "values": {"band_gap_eV": 1.17, "gap_type": "direct", "valence_top_at": "zone-boundary point k = (0, 0, 0.5)", "conduction_bottom_at": "zone-boundary point k = (0, 0, 0.5)", "least_direct_gap_eV": 1.17, "band_gap_with_spin_orbit_eV": null, "sizes_of_the_largest_moments_within_atomic_spheres_μB": {"W": 0.41}}, "ground_state": {"method": "r²SCAN+U", "program": "dft", "energy_above_hull_meV_per_atom": 0, "band_gap_eV": 1.35, "band_gap_with_spin_orbit_eV": 1.32, "magnetic_order": "antiferromagnetic"}, "notes_on_the_results": {"notes": ["HSE06 with spin–orbit coupling isn't set up here for magnets. The change that the coupling makes in r²SCAN+U would leave a gap of 1.14 eV, but what it does to this partly filled shell there needn't hold in HSE06."]}, "run_times": {"this_property": ["HSE06 single point (20 atoms, 32 k-points, spin-polarised): 73 s on 16 vCPUs (AMD EPYC).", "PBEsol+U single point, 2 runs (20 atoms, 12 k-points, spin-polarised): 12 to 13 s each on 4 vCPUs (AMD EPYC).", "PBEsol+U search for the lowest filling of the orbitals (20 atoms, 12 k-points, spin-polarised, light settings): 67 s on 4 vCPUs (AMD EPYC).", "HSE06 single point (20 atoms, 32 k-points, spin-polarised): 3.1 min on 16 vCPUs (AMD EPYC).", "Together these used 75 vCPU-minutes."]}}